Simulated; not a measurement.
{"formula": "ZnAl2O4", "space_group": "Fd-3m", "property": "Raman spectrum", "method": {"name": "harmonic modes at Γ, from force constants, Born charges and Raman tensors by perturbation theory in r²SCAN, with Placzek's formula for a powder's areas at 532 nm and 300 K, off resonance", "program": "The DFT code, with our own scripts for the modes, their symmetries and their areas", "known_error": "In our tests on 40 insulators, half of 110 measured Raman lines were met within 1.4%, and nine in ten within 7%; the line of largest area was the one that is measured strongest in 8 of 10 crystals (whose spectra we took from memory), and no efficiency was set against a measured one."}, "notes": ["Strongest means of largest area. Widths aren't calculated, and a narrow line may stand taller.", "The remaining notes are on the crystal's structure and ground state.", "The gap in r²SCAN is typically 20 to 30% too narrow, by our tests."], "values": {"lines_allowed_by_symmetry": 5, "strongest_line_cm-1": 660, "strongest_line_percent_of_area": 67, "strongest_line_efficiency_1e-9_per_cm_per_sr": 12, "total_efficiency_1e-9_per_cm_per_sr": 18, "lines": [{"frequency_cm-1": 193, "symmetry": "T2g", "area_percent_of_strongest": "<1", "kinetic_energy_and_motion": "Zn 94%"}, {"frequency_cm-1": 422, "symmetry": "Eg", "area_percent_of_strongest": 39, "kinetic_energy_and_motion": "O 100%"}, {"frequency_cm-1": 660, "symmetry": "T2g", "area_percent_of_strongest": 100, "kinetic_energy_and_motion": "O 99%"}, {"frequency_cm-1": 781, "symmetry": "A1g", "area_percent_of_strongest": 11, "kinetic_energy_and_motion": "O 100%; stretches Zn–O and Al–O"}], "other_lines_cm-1": [507], "optical_modes_by_where_symmetry_allows_them": {"Raman": "A1g + Eg + 3T2g", "infrared": "4T1u", "neither Raman nor infrared": "2A2u + 2Eu + T1g + 2T2u"}, "mean_electronic_permittivity": 3.22}, "structure": {"origin_choice": 2, "cell": {"a": 8.079}, "sites": [["Zn", "8a", 0.125, 0.125, 0.125], ["Al", "16d", 0.5, 0.5, 0.5], ["O", "32e", 0.2641, 0.2641, 0.2641]], "relaxed_in": "r²SCAN", "starting_structure": "a measured one from the Crystallography Open Database"}, "measured": ["The measured highest Raman-active phonon that isn't an LO mode is 758 cm⁻¹, by Raman scattering, on a single crystal (quoted by Mohaček-Grošev et al., Journal of Alloys and Compounds, 2017).", "A measured frequency includes anharmonicity, which a harmonic one leaves out, and a mode that the measurement doesn't see can lie higher."], "ground_state": {"method": "r²SCAN", "program": "dft", "energy_above_hull_meV_per_atom": 0, "magnetic_order": "none"}, "notes_on_the_results": {"notes": ["Of the 5 lines, 4 are described in full. What is described has about 99% of the area, and takes in every line that has 3% of the strongest one's area or more.", "A separate calculation of its harmonic spectrum, by frozen waves, found no imaginary mode at its own wavevectors."]}, "run_times": {"this_property": ["r²SCAN DFPT Γ-point phonons, permittivity and Born charges with their ground state (14 atoms, 4×4×4 k-mesh, 4×4×4 k-mesh for the field's response in a reduced basis): 3.4 min on 4 vCPUs (AMD EPYC).", "r²SCAN DFPT Raman tensors and χ⁽²⁾ with their ground state (14 atoms, 3×3×3 k-mesh, 6×6×6 k-mesh for the field's response in a reduced basis): 7.4 min on 16 vCPUs (AMD EPYC).", "Together these used 2.2 vCPU-hours."]}}